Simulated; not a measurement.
{"series": "Single impacts of O at 25 eV on bare TiN(100), along the normal", "what_changes": "the aim", "about": "These values are gathered from the members' own records, and the series may have further members that aren't given here. A pair of members is compared in the methods that have both. The methods disagree on it if two put it in opposite orders, each by more than any stated margin, and it's otherwise too close to tell if one is within that margin. Signs are counted likewise. A percentage is null where the mean size is within the margin. Agreement between methods doesn't show that they're right.", "quantities": [{"quantity": "the share of its energy that the projectile takes away, in %", "methods_and_checks": ["Each value is from one trajectory of a neutral atom into a slab at rest, by Born–Oppenheimer dynamics in VASP in the functional that is named. It hasn't been checked against measurements. The periodic cells are small, which can change what leaves and the damage. Such cells were tested against much larger ones with Ar, on a learned potential. Where either cell lost an atom off its top, both lost as many in about 70%. The counts of broken bonds differed by 28% of their mean. Bonds are judged by distance."], "members": [{"member": "a point 0.1 Å from the highest Ti atom", "note": "In r²SCAN: The O is reflected, and keeps 10.31 eV (41.2% of its energy). Nothing else leaves within 169 fs. No bond is left broken or new. Its own record lists a doubt.", "r²SCAN": 41.2}, {"member": "point 1 of an evenly scattered sequence", "note": "In r²SCAN: The O stays, and once relaxed lies level with the host's top, bonded to 5 Ti (2.17 to 2.21 Å). Nothing leaves within 252 fs. Once relaxed, atoms of the slab that have moved by over 1 Å: 2 N (the deepest began level with the host's top), of which 1 took a like atom's place. The furthest move is 3.94 Å. Bonds between its remaining atoms that are broken: 8 Ti–N. New ones: 5 Ti–N and 1 N–N (1.40 to 2.18 Å).", "r²SCAN": 0.0}]}, {"quantity": "the projectile's greatest depth beneath the host's highest atom, in Å", "methods_and_checks": ["Each value is from one trajectory of a neutral atom into a slab at rest, by Born–Oppenheimer dynamics in VASP in the functional that is named. It hasn't been checked against measurements."], "members": [{"member": "a point 0.1 Å from the highest Ti atom", "note": "Its own record lists a doubt.", "r²SCAN": -0.86}, {"member": "point 1 of an evenly scattered sequence", "r²SCAN": 1.23}]}, {"quantity": "the greatest kinetic energy of any of the slab's atoms, in eV", "methods_and_checks": ["Each value is from one trajectory of a neutral atom into a slab at rest, by Born–Oppenheimer dynamics in VASP in the functional that is named. It hasn't been checked against measurements."], "members": [{"member": "a point 0.1 Å from the highest Ti atom", "note": "Its own record lists a doubt.", "r²SCAN": 14.38}, {"member": "point 1 of an evenly scattered sequence", "r²SCAN": 5.77}]}, {"quantity": "the potential energy at the step with the greatest force on the projectile, in eV", "methods_and_checks": ["Single points in VASP on structures from one r²SCAN trajectory for each member, counted from the slab at rest and the projectile far away. All the methods share those structures, and what an impact leaves is partly chance, so their agreement doesn't make a jump between members a trend. No such energy has been checked against a measurement."], "members": [{"member": "a point 0.1 Å from the highest Ti atom", "note": "Its own record lists a doubt.", "r²SCAN": 20.14, "r²SCAN+rVV10": 20.06, "PBEsol": 19.6, "RPBE": 21.01}, {"member": "point 1 of an evenly scattered sequence", "r²SCAN": 7.84, "r²SCAN+rVV10": 7.72, "PBEsol": 6.77, "RPBE": 8.43}], "agreement": {"margin": 0.2, "all methods": {"on_each_member's_sign": {"agree": 2, "disagree": 0}, "on_each_pair's_order": {"agree": 1, "disagree": 0}}, "r²SCAN+rVV10 against r²SCAN": {"on_each_member's_sign": {"agree": 2, "disagree": 0}, "on_each_pair's_order": {"agree": 1, "disagree": 0}, "mean_difference": -0.1, "mean_absolute_difference_as_percent_of_the_mean_size": 0.7, "mean_absolute_difference_in_changes_between_members_as_percent_of_their_mean_size": 0.3}, "PBEsol against r²SCAN": {"on_each_member's_sign": {"agree": 2, "disagree": 0}, "on_each_pair's_order": {"agree": 1, "disagree": 0}, "mean_difference": -0.805, "mean_absolute_difference_as_percent_of_the_mean_size": 5.8, "mean_absolute_difference_in_changes_between_members_as_percent_of_their_mean_size": 4.3}, "RPBE against r²SCAN": {"on_each_member's_sign": {"agree": 2, "disagree": 0}, "on_each_pair's_order": {"agree": 1, "disagree": 0}, "mean_difference": 0.73, "mean_absolute_difference_as_percent_of_the_mean_size": 5.2, "mean_absolute_difference_in_changes_between_members_as_percent_of_their_mean_size": 2.3}}}]}